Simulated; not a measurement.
{"formula": "RbTaS3", "space_group": "P2_1/m", "property": "electric field gradients and quadrupole couplings", "method": {"name": "r²SCAN+rVV10", "program": "dft", "known_error": "In our tests on 74 crystals, 83 quadrupole couplings of various elements lay typically 10% from the measured ones, and within 25% four times in five, though small ones can be far off."}, "notes": ["The gradients are for atoms at rest. Vzz is the tensor's principal value of largest size. A coupling is the size of eQVzz/h, for the isotope's tabulated quadrupole moment Q (Stone, IAEA, INDC(NDS)-0833, 2021). A site's number counts its element's sites in the structure's order.", "Spin–orbit coupling is left out, which can move the gradients at and beside Ta. In our tests it moved some heavy elements' by next to nothing, and Bi's in Bi₂Se₃ by over half."], "caution": "Some of these results are doubtful; see the notes after them.", "values": {"sites": {"Rb": {"Vzz_1e21_V_per_m2": 3.0, "asymmetry": 0.11, "Vzz_axis": "at 81° to its shortest bond (to S)", "isotope": "87Rb", "quadrupole_coupling_size_MHz": 9.68, "highest_NQR_line_MHz": 4.85}, "Ta": {"Vzz_1e21_V_per_m2": 10.9, "asymmetry": 0.94, "isotope": "181Ta", "quadrupole_coupling_size_MHz": 839, "highest_NQR_line_MHz": 163}, "S1": {"Vzz_1e21_V_per_m2": -1.01, "asymmetry": 0.09, "isotope": "33S", "quadrupole_coupling_size_MHz": 1.7, "highest_NQR_line_MHz": 0.851}, "S2": {"Vzz_1e21_V_per_m2": 3.37, "asymmetry": 0.95, "isotope": "33S", "quadrupole_coupling_size_MHz": 5.66, "highest_NQR_line_MHz": 3.23}}}, "structure": {"cell": {"a": 6.543, "b": 6.551, "c": 6.307, "beta": 97.37}, "sites": [["Rb", "2e", 0.132, 0.25, 0.3318], ["Ta", "2e", 0.5827, 0.25, 0.947], ["S", "2e", 0.8796, 0.25, 0.8149], ["S", "4f", 0.3787, 0.508, 0.7556]], "relaxed_in": "r²SCAN+rVV10", "starting_structure": "a calculated one from the Alexandria database"}, "ground_state": {"method": "r²SCAN+rVV10", "program": "dft", "energy_above_hull_meV_per_atom": 5, "magnetic_order": "none"}, "notes_on_the_results": {"notes": ["Where the asymmetry is near 1, Vzz's sign and axis say little.", "The remaining notes are on the crystal's structure and ground state.", "The crystal's relaxation moved far from the starting structure.", "The crystal lies 5 meV per atom above another structure of this formula, one built by analogy with a form of CsTaS₃, in space group Pnma.", "At its size, the gap in r²SCAN+rVV10 is typically 20 to 40% too narrow, by our tests, and can be under half the real one."]}, "run_times": {"this_property": ["r²SCAN+rVV10 single point with electric field gradients (10 atoms, 144 k-points): 7 s on 16 vCPUs (AMD EPYC)."]}}